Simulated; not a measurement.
{"formula": "BaZn2O3", "space_group": "Immm", "property": "lattice thermal conductivity", "of": {"temperature_K": 300}, "method": {"name": "the phonons' Boltzmann equation with three-phonon, four-phonon and isotope scattering, and wave-like tunnelling between branches, on forces from r²SCAN", "program": "The DFT code, phono3py 4.13 and FourPhonon 1.3, with our own scripts for the force constants", "known_error": "In our test of r²SCAN near 300 K on 7 crystals with such strongly damped phonons, it was typically a factor of 1.4 from the measured value, and mostly too low."}, "notes": ["The crystal is taken as perfectly ordered, and any mixing of its elements on one kind of site, as in a solid solution, would usually lower the conductivity, and greatly if their masses differ widely.", "The conductivity is a mean over directions, for the perfect lattice as it is at 0 K, whether or not that survives to this temperature.", "The force constants were fitted to the forces in 156 randomly displaced supercells, with Born charges found by perturbation theory with r²SCAN.", "The strongest bonds set the cubic forces' share, which says little of a loosely held atom.", "The carriers' medians are weighted by the heat that each mode carries, and that of the free path needn't be the product of the other two. These medians follow whichever modes still carry the heat, so more scattering can raise them.", "Branches are counted from the lowest at each wavevector.", "The phonons' mesh has 1,950 wavevectors, and a listed mode's share of the heat is that of all its equivalent wavevectors together. The modes nearest Γ also stand for the longer waves that the mesh misses, so their shares, and those of the lowest frequencies, depend on the mesh.", "Tunnelling between branches is in the conductivity, and is left out of the shares of the heat and of the medians.", "The grains' walls are taken to scatter every phonon. The values by axis within one grain have the bulk crystal's tunnelling.", "Wavevectors q are in the reciprocal axes of the conventional cell.", "The remaining notes are on the crystal's structure and ground state.", "The gap of an oxide of Zn, Cd, In or tetravalent Sn in r²SCAN is often half the real one."], "caution": "Some of these results are doubtful; see the notes after them.", "structure": {"cell": {"a": 3.531, "b": 4.31, "c": 10.47}, "sites": [["Ba", "2a", 0, 0, 0], ["Zn", "4i", 0, 0, 0.3111], ["O", "2c", 0.5, 0.5, 0], ["O", "4j", 0.5, 0, 0.2146]], "relaxed_in": "r²SCAN", "starting_structure": "a calculated one from the Alexandria database"}, "values": {"conductivity_W_per_m_K": 4.1, "conductivity_by_axis_W_per_m_K": {"a": 4.3, "b": 4.0, "c": 3.9}, "isotopically_pure_conductivity_W_per_m_K": 4.1, "conductivity_in_100_nm_grains_W_per_m_K": 3.0, "conductivity_by_axis_within_one_100_nm_grain_W_per_m_K": {"a": 3.4, "b": 3.1, "c": 2.6}, "frequency_below_which_heat_is_carried_in_100_nm_grains_cm-1": {"50%": 83, "90%": 308}, "percent_of_heat_by_the_lowest_three_branches_in_100_nm_grains": 57, "lattice_thermal_diffusivity_mm2_per_s": 1.5, "isochoric_heat_capacity_MJ_per_m3_K": 2.69, "heat_carriers": {"median_free_path_nm": 19, "median_speed_km_per_s": 2.8, "median_lifetime_ps": 6.3, "percent_of_heat_capacity_that_carries_half_the_heat": 0.85}, "frequency_below_which_heat_is_carried_cm-1": {"50%": 60, "90%": 270}, "percent_of_heat_by_frequency_cm-1": {"0 to 50": 43, "50 to 100": 25, "100 to 150": 10, "150 to 200": 6, "200 to 250": 5, "250 to 300": 4, "300 to 350": 3, "350 to 400": 2, "over 400": 3}, "percent_of_heat_by_branch": {"1": 21, "2": 23, "3": 25, "4": 4, "5": 2, "6": 4, "7 to 18": 21}, "modes_that_carry_the_most_heat": [{"branch": 3, "at": "q = (0, 0, 1/5)", "equivalent_wavevectors": 2, "frequency_cm-1": 38, "speed_km_per_s": 5.8, "lifetime_ps": 39, "percent_of_heat": 3.7}, {"branch": 2, "at": "q = (0, 0, 1/5)", "equivalent_wavevectors": 2, "frequency_cm-1": 19, "speed_km_per_s": 2.9, "lifetime_ps": 130, "percent_of_heat": 3.1}, {"branch": 1, "at": "q = (0, 1/13, 0)", "equivalent_wavevectors": 2, "frequency_cm-1": 18, "speed_km_per_s": 2.9, "lifetime_ps": 140, "percent_of_heat": 3.1}, {"branch": 3, "at": "q = (1/15, 0, 0)", "equivalent_wavevectors": 2, "frequency_cm-1": 33, "speed_km_per_s": 5.2, "lifetime_ps": 34, "percent_of_heat": 2.5}, {"branch": 3, "at": "q = (0, 1/13, 1/5)", "equivalent_wavevectors": 4, "frequency_cm-1": 48, "speed_km_per_s": 5.3, "lifetime_ps": 18, "percent_of_heat": 2.4}, {"branch": 3, "at": "q = (1/15, 0, 1/5)", "equivalent_wavevectors": 4, "frequency_cm-1": 47, "speed_km_per_s": 5.2, "lifetime_ps": 16, "percent_of_heat": 2.0}, {"branch": 3, "at": "q = (1/15, 1/13, 1/5)", "equivalent_wavevectors": 8, "frequency_cm-1": 59, "speed_km_per_s": 5.0, "lifetime_ps": 9.7, "percent_of_heat": 2.0}, {"branch": 1, "at": "q = (0, 0, 1/5)", "equivalent_wavevectors": 2, "frequency_cm-1": 16, "speed_km_per_s": 2.5, "lifetime_ps": 110, "percent_of_heat": 2.0}], "heat_capacity_weighted_anharmonic_linewidth_percent_of_frequency": 4.8, "cubic_forces_at_classical_thermal_displacements_percent_of_harmonic": 21, "four_phonon_percent_of_heat_carrying_phonons_scattering": 8, "tunnelling_percent_of_conductivity": 10}, "ground_state": {"method": "r²SCAN", "program": "dft", "energy_above_hull_meV_per_atom": 23, "magnetic_order": "none"}, "notes_on_the_results": {"notes": ["The conductivity would be 8% higher without four-phonon scattering, and 1% lower in the relaxation-time approximation.", "Our own correction for the longest sound waves, which phono3py's mesh samples poorly, gives 12% of the conductivity.", "Tunnelling isn't calculated again for the mean values without four-phonon scattering, with one isotope of each element and in grains, but is held at 0.40 W/(m K).", "By the fitted force constants, the lowest optical mode at Γ is 91 cm⁻¹, moving the atoms mostly along a, with 53% of its kinetic energy on Ba and 38% on Zn; and the lowest mode of the waves that double the cell, at the zone-boundary point q = (0, 0, 1), is 59 cm⁻¹, moving the atoms mostly along a, with 91% of its kinetic energy on Ba.", "At 300 K its phonons are strongly damped. Heat then also shifts their frequencies, which is left out, and can change the value by a third or more.", "A separate calculation of its harmonic spectrum, by frozen waves, found no imaginary mode at its own wavevectors."]}, "run_times": {"this_property": ["Drawing of randomly displaced supercells: 3 s on 4 vCPUs (Intel Xeon).", "r²SCAN single point, 160 runs: from 6 s (18 atoms, 12 k-points) to 20 s (30 atoms, 12 k-points) on 4 vCPUs (AMD EPYC), summing to 30 min.", "r²SCAN DFPT permittivity and Born charges with their ground state (6 atoms, 200 k-points, further k-points of its own for the field's response): 26 s on 4 vCPUs (AMD EPYC).", "phono3py and FourPhonon, phonon Boltzmann transport with three-phonon scattering and randomly sampled four-phonon processes, after a fit of force constants to given forces (6 atoms, 1,950 three-phonon q-points): 3.8 min on 16 vCPUs (Intel Xeon).", "Together these used 3.0 vCPU-hours."]}}